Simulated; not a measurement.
{"step": "cyclo[C(C(C)(CH3))CHCHC(CH)CHCH]* + O* → cyclo[C(C(C)(CH3))CHCHC(C)CHCH]* + OH*", "face": "Ru(10-11)", "about": "Part of a network of reactions for the thermal atomic layer deposition of Ru on itself. The slab was cut from the crystal at rev-vdW-DF2's lattice (a = 2.711, c = 4.276 Å), and is 6.5 Å thick, with its lowest 50% of atoms held. In rev-vdW-DF2 its surface energy is 10% above that of the lowest face that was tried, (0001). In rev-vdW-DF2's tests of this slab with Cl, CO and an adatom, a finer k-mesh than the energies' moved an energy of adsorption by up to 0.02 eV (1.0%), a wider cell (where the site was the same) by 0.008 eV (0.4%), and more held layers by 0.09 eV (4.8%), where the percentages are of those energies' mean size.", "method": "Plane-wave PAW DFT in our DFT code. rev-vdW-DF2 made the structures and vibrations, from starts that learned potentials proposed, and r²SCAN+rVV10, optB88-vdW and RPBE are single points on those structures. optB88-vdW is close kin to rev-vdW-DF2, so their agreement shows little, and RPBE has no dispersion, so it binds large fragments too weakly. A star marks what is adsorbed. Each fragment is alone in its cell on a clean face, where a film that grows is crowded and rough. Energies are electronic, with no zero-point energy unless they say so. The slab is Ru96, with its lowest 48 atoms held, in a cell of 1.59 nm² by 22.5 Å, with a dipole correction. Its k-mesh is 2×2 shifted for structures and 2×2 shifted for energies, which are extrapolated from a Gaussian smearing of 0.2 eV. Each energy had a search for lower electronic states. rev-vdW-DF2's also tested for a magnet, and the other methods have spin only where it found one. Wavenumbers are with the slab held still, so by the reduced mass the stretch of a bond to one of its atoms is too low, by up to about half where that atom is much the lighter. Reactants and products are each at their lowest found, and apart, from runs that aren't among those timed here. Atoms count as bonded within 1.22 times the sum of their covalent radii plus 0.1 Å, and hollows of different stacking aren't told apart.", "search": "The learned potential PET-MAD began 18 scans and 40 guesses with the bonds half made, and refined the lowest, which it also tried at 24 other places. Another learned potential climbed from 32 copies of the lowest tops. DFT tried 1 of the lowest paths, and a lower one may exist. Moves between sites and conformers are taken to be faster than the step. One calculator jumped between all these structures, which is the likely cause of any warning on its trajectory's energy.", "known_errors": ["Against 15 barriers of small molecules on Ru, Rh, Ir and NiAl, derived from measurements (three are those of functionals that match molecular beams, one of them RPBE), the mean absolute error was 0.41 eV (46% of the mean size) in rev-vdW-DF2, 0.50 (55%) in r²SCAN+rVV10, 0.35 (39%) in optB88-vdW and 0.16 (18%) in RPBE. On average rev-vdW-DF2 put the 7 from the gas 0.56 eV (77%) too low, the 5 splittings on the surface 0.29 eV (31%) too low and the 3 recombinations 0.28 eV (22%) too high. In rev-vdW-DF2, 29 differences between them of over 0.2 eV (0.87 on average) were 58% off, and 86% had the right sign. So rev-vdW-DF2 missed our pass mark (0.2 eV and 25%, with differences under 50% off and 85% right in sign). RPBE met it. Trends between faces are barely tested. No measured case had a halogen, a precursor or a large ligand, or was on Mo or a silicide.", "A random 162 steps were searched again on PET-MAD alone, about three times as hard and from another seed. In rev-vdW-DF2 its top was over 0.1 eV lower (about 14% of a typical barrier) in 24, and that much higher in 11. Only 10 of the lower ones were converged saddles that lead to the products, and those were at most 0.5 eV lower.", "As a test of the program alone, VASP made r²SCAN+rVV10 single points on the same structures for 1099 steps of smaller fragments without spin. Its barriers differed from our DFT code's by a mean 0.004 eV (0.6% of their mean size), and by at most 0.03."], "outcome": "The top is a saddle that was converged on DFT's forces, with a negative curvature along its mode. DFT relaxations from its two sides gave the structures before and after it. Those could stop at 0.05 eV/Å, so either may be a shelf and no true minimum.", "top_above_the_reactants_eV": {"rev-vdW-DF2": 1.25, "r²SCAN+rVV10": 1.29, "optB88-vdW": 1.27, "RPBE": 1.31, "range": "0.06 eV, 5% of their mean size (0.04 eV without RPBE)"}, "reaction_energy_eV": {"rev-vdW-DF2": 0.39, "r²SCAN+rVV10": 0.38, "optB88-vdW": 0.47, "RPBE": 0.45, "range": "0.09 eV, 21% of their mean size (0.09 eV without RPBE)", "signs": "agree"}, "rates": {"about": "By transition-state theory, at kT/h over the highest in free energy of the top and the two sides, with no tunnelling, diffusion or count of equivalent paths. Where two fragments meet, a constant is per site, and is to be multiplied by both coverages. The adsorbate's atoms vibrate harmonically on a rigid slab, with imaginary modes and those under 50 cm⁻¹ raised to that, which understates the entropy of what is loosely bound.", "°C": [200, 300, 400], "forward": {"rev-vdW-DF2_zero_point_change_to_the_top_eV": -0.13, "rev-vdW-DF2_prefactor_over_the_top_at_300_°C_per_s": "6.4e+12", "log10_rate_constant_per_s": {"rev-vdW-DF2": [0.8, 2.9, 4.4], "r²SCAN+rVV10": [0.3, 2.5, 4.1], "optB88-vdW": [0.6, 2.8, 4.3], "RPBE": [0.2, 2.4, 4.0], "range": [0.6, 0.5, 0.4], "range_without_RPBE": [0.5, 0.4, 0.3]}}, "backward": {"rev-vdW-DF2_zero_point_change_to_the_top_eV": -0.07, "rev-vdW-DF2_prefactor_over_the_top_at_300_°C_per_s": "1.8e+12", "log10_rate_constant_per_s": {"rev-vdW-DF2": [3.9, 5.3, 6.3], "r²SCAN+rVV10": [3.3, 4.8, 5.9], "optB88-vdW": [4.5, 5.8, 6.8], "RPBE": [3.9, 5.4, 6.4], "range": [1.2, 1.0, 0.9], "range_without_RPBE": [1.2, 1.0, 0.9]}}}, "in_rev-vdW-DF2": {"apart": {"cyclo[C(C(C)(CH3))CHCHC(CH)CHCH]*": "C to 4 Ru; C to 1 Ru (×7); C to 2 Ru", "O*": "O to 3 Ru", "cyclo[C(C(C)(CH3))CHCHC(C)CHCH]*": "C to 4 Ru (×2); C to 1 Ru (×6); C to 2 Ru", "OH*": "O to 3 Ru"}, "along_the_path": {"before": {"eV_against_the_top_on_the_structures_mesh": -0.95, "parting_C13–H14_Å": 1.1, "forming_H14–O19_Å": 3.12, "bonded": "C to 4 Ru; C to 1 Ru (×7); C to 2 Ru; O to 4 Ru"}, "top": {"eV_against_the_top_on_the_structures_mesh": 0.0, "parting_C13–H14_Å": 1.38, "forming_H14–O19_Å": 1.2, "bonded": "C to 4 Ru; C to 1 Ru (×7); C to 2 Ru; O to 2 Ru"}, "after": {"eV_against_the_top_on_the_structures_mesh": -0.24, "parting_C13–H14_Å": 2.05, "forming_H14–O19_Å": 0.99, "bonded": "C to 4 Ru; C to 1 Ru (×7); C to 2 Ru; O to 2 Ru"}}, "at_the_top": {"bonds_to_the_slab_Å": {"C1–Ru(s)": [2.07, 2.13, 2.14, 2.25], "C2–Ru(s)": [2.22], "C7–Ru(s)": [2.48], "C8–Ru(s)": [2.26], "C10–Ru(s)": [2.18], "C12–Ru(s)": [2.2], "C13–Ru(s)": [1.95, 2.12], "C15–Ru(s)": [2.21], "C17–Ru(s)": [2.18], "O19–Ru(s)": [2.01, 2.01]}, "own_bonds_Å": {"C1–C2": 1.45, "C2–C3": 1.51, "C2–C7": 1.48, "C7–C8": 1.45, "C8–C10": 1.45, "C10–C12": 1.45, "C12–C13": 1.42, "C13–H14": 1.38, "C12–C15": 1.47, "C7–C17": 1.43, "C15–C17": 1.43, "H14–O19": 1.2}, "bader_charge_e": -1.82, "bader_charges_e": {"C1": -0.57, "C2": -0.06, "C3": 0.03, "C7": -0.06, "C8": -0.1, "C10": -0.11, "C12": -0.06, "C13": -0.48, "C15": -0.11, "C17": -0.1, "O19": -0.9}, "work_function_eV": {"clean": 5.2, "with_it": 4.62}, "d_band_centre_of_the_bonded_atoms_when_clean_eV": -1.37, "largest_move_of_a_slab_atom_Å": 0.21, "wavenumbers_cm-1": "1329i 118 150 166 183 223 228 291 323 327 345 365 410 439 460 485 496 519 542 561 573 581 630 644 695 768 796 798 827 835 916 941 996 1007 1032 1081 1088 1193 1216 1235 1249 1260 1289 1328 1349 1365 1381 1410 1419 1425 2908 2975 3000 3035 3049 3059 3077", "structure_Å": "C1 0.00 0.00 0.87; C2 1.06 -0.10 1.84; C3 1.40 0.93 2.89; H4 1.09 1.93 2.56; H5 2.48 0.96 3.09; H6 0.88 0.69 3.83; C7 1.44 -1.51 2.05; C8 0.33 -2.45 2.03; H9 -0.62 -2.07 2.43; C10 0.61 -3.86 2.16; H11 -0.12 -4.53 2.62; C12 1.99 -4.29 2.01; C13 2.15 -5.58 1.44; H14 1.24 -6.59 1.68; C15 3.09 -3.32 2.10; H16 4.08 -3.71 2.35; C17 2.79 -1.94 2.30; H18 3.54 -1.23 2.65; O19 0.40 -7.41 1.41; Ru(s) 1.82 0.15 -0.24; Ru(s) 0.08 -2.00 -0.17; Ru(s) -0.23 1.85 -0.02; Ru(s) -1.96 -0.30 0.04; Ru(s) 2.81 -2.33 0.15; Ru(s) 0.92 -4.49 0.10; Ru(s) 3.02 -6.20 -0.20; Ru(s) 1.21 -8.24 -0.22; Ru(s) -0.87 -6.57 0.09"}}, "notes": ["Whatever has over nine atoms other than H is in a wider cell than the rest. Each energy is taken against its own cell's clean slab."], "run_times": ["a search for a fragment's poses with the learned potential PET-MAD (114 atoms): 2,095 s on 16 vCPUs (Intel Xeon).", "a search for a step's saddles with the learned potential PET-MAD (115 atoms): 893 s on 16 vCPUs (AMD EPYC).", "rev-vdW-DF2 search for a saddle and its ends in our DFT code, with the learned potential PET-MAD choosing the steps (115 atoms): 885 s on 16 vCPUs (AMD EPYC).", "rev-vdW-DF2 relaxation of a slab in our DFT code (96 atoms): 107 s on 16 vCPUs (Intel Xeon).", "rev-vdW-DF2 single point on a slab in our DFT code, with a search for lower electronic states, 3 runs (96 to 115 atoms): 80 to 923 s each on 16 vCPUs (AMD EPYC, Intel Xeon).", "r²SCAN+rVV10 single point on a slab in our DFT code, with a search for lower electronic states, 2 runs (96 to 115 atoms): 238 to 357 s each on 16 vCPUs (AMD EPYC, Intel Xeon).", "optB88-vdW single point on a slab in our DFT code, with a search for lower electronic states, 2 runs (96 to 115 atoms): 49 to 61 s each on 16 vCPUs (AMD EPYC).", "RPBE single point on a slab in our DFT code, with a search for lower electronic states, 2 runs (96 to 115 atoms): 49 to 68 s each on 16 vCPUs (AMD EPYC).", "searches for saddles and their ends with a learned potential, and not DFT (115 atoms): 16 s on one shared H100.", "rev-vdW-DF2 force constants of an adsorbate by finite differences in our DFT code, 4 runs (115 atoms): 766 to 2,305 s each on 16 vCPUs (AMD EPYC, Intel Xeon)."]}